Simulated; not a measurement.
{"formula": "BaSr2S3", "space_group": "P-3m1", "property": "Seebeck coefficient against doping and temperature", "of": {"carriers": "electrons"}, "method": {"name": "Boltzmann equation at a constant relaxation time, on r²SCAN's bands with spin–orbit coupling and without rVV10", "program": "The DFT code and BoltzTraP2 26.3.1", "known_error": "In our only tests with gaps over 1 eV in r²SCAN, on three oxides and TiCoSb, whose gaps reach 2.2 eV, it fell short of all 14 measured coefficients, typically by a third. Our checks add no k-points between the lines that a note describes, so a value can occasionally be off by several times what they show, above all where many bands cross near an edge, as in a supercell."}, "notes": ["Each mass is that of one parabolic band with as many electrons and the same conductivity or Seebeck coefficient.", "The values without an axis are for grains of all orientations side by side.", "While one sign of carrier conducts, the coefficient depends on how the relaxation time changes with energy, and not on its length. The second set of values has scattering in proportion to the density of states, which in doped crystals missed measurements by more, nearly always falling short, and sometimes had the wrong sign.", "The highest power factor is sought among the dopings of 10¹⁷ to 10²¹ per cm³ that give the coefficient the carriers' own sign, and leave the Fermi level within 0.5 eV of the gap.", "Doping only moves the Fermi level in the static crystal's bands, which is crude at 10²¹ per cm³. Phonon drag and polarons are left out, and whether the crystal can be so doped or so heated isn't calculated.", "The remaining notes are on the crystal's structure and ground state.", "The gap in r²SCAN+rVV10 is typically 20 to 30% too narrow, by our tests."], "values": {"net_doping_per_cm3": [1e+18, 1e+19, 1e+20, 1e+21], "seebeck_coefficient_microvolt_per_K": {"300 K": [-502, -306, -130, -32], "600 K": [-592, -395, -205, -62], "900 K": [-644, -446, -252, -88]}, "seebeck_coefficient_with_scattering_by_density_of_states_microvolt_per_K": {"300 K": [-458, -263, -96, -17], "600 K": [-546, -349, -163, -35], "900 K": [-596, -399, -207, -55]}, "seebeck_coefficient_by_axis_microvolt_per_K": {"a": {"300 K": [-502, -306, -130, -33], "600 K": [-593, -396, -206, -66], "900 K": [-647, -449, -255, -95]}, "c": {"300 K": [-502, -306, -129, -29], "600 K": [-590, -392, -202, -53], "900 K": [-638, -440, -246, -72]}}, "conductivity_over_relaxation_time_1e18_per_ohm_m_s": {"300 K": [0.063, 0.63, 6.2, 57], "600 K": [0.062, 0.62, 6.1, 56], "900 K": [0.06, 0.6, 5.9, 54]}, "conductivity_over_relaxation_time_by_axis_1e18_per_ohm_m_s": {"a": {"300 K": [0.065, 0.64, 6.4, 59], "600 K": [0.063, 0.63, 6.3, 59], "900 K": [0.062, 0.62, 6.1, 58]}, "c": {"300 K": [0.061, 0.61, 6.0, 52], "600 K": [0.059, 0.59, 5.8, 50], "900 K": [0.056, 0.56, 5.5, 47]}}, "fermi_level_above_the_conduction_band_bottom_eV": {"300 K": [-0.09, -0.02, 0.06, 0.32], "600 K": [-0.23, -0.11, 0.03, 0.31], "900 K": [-0.39, -0.21, -0.02, 0.3]}, "conductivity_mass_in_electron_masses": {"300 K": [0.44, 0.45, 0.45, 0.5], "600 K": [0.46, 0.46, 0.46, 0.5], "900 K": [0.47, 0.47, 0.47, 0.52]}, "seebeck_mass_in_electron_masses": {"300 K": [1.1, 1.1, 1.1, 1.1], "600 K": [1.1, 1.1, 1.1, 1.1], "900 K": [1.1, 1.1, 1.1, 1.0]}, "highest_power_factor_over_relaxation_time_1e10_W_per_m_K2_s": {"300 K": 10, "600 K": 29, "900 K": 49}, "doping_at_that_power_factor_per_cm3": {"300 K": 9e+19, "600 K": 3e+20, "900 K": 4e+20}, "seebeck_coefficient_at_that_power_factor_microvolt_per_K": {"300 K": -135, "600 K": -135, "900 K": -144}, "gap_of_these_bands_eV": 2.65}, "structure": {"cell": {"a": 4.338, "c": 10.658}, "sites": [["Ba", "1a", 0, 0, 0], ["Sr", "2d", "1/3", "2/3", 0.3396], ["S", "1b", 0, 0, 0.5], ["S", "2d", "1/3", "2/3", 0.8206]], "relaxed_in": "r²SCAN+rVV10", "starting_structure": "a calculated one from the Open Quantum Materials Database"}, "ground_state": {"method": "r²SCAN+rVV10", "program": "dft", "energy_above_hull_meV_per_atom": 12, "magnetic_order": "none"}, "notes_on_the_results": {"notes": ["The bands have a gap of 2.65 eV, against a gap of 2.68 eV without spin–orbit coupling.", "Within 0.3 eV of their bottom, the conduction bands have minima at M (3 valleys). Valleys with a barrier of under 15 meV between them count as one. Where two bands cross, the interpolation can make the crossing look like a valley.", "The sums count the calculated bands' states within 1.2 eV of the band edges, with BoltzTraP2's limit on the Fermi function's argument (fd._FD_XMAX) set to 60. For the second set, our script finds the mean squared velocity at each energy in bins of 0.005 meV, on up to eight randomly shifted k-meshes.", "BoltzTraP2 interpolated the bands from 567 k-points that symmetry leaves distinct, and misses further points near the edges by about 1 meV. The crystal's lattice planes lie up to 10.7 Å apart, so each k-point near a band edge was put on a line of 12 across the zone, at right angles to those planes. As a check, the sums were repeated with lines of half as many, and with a Fourier series that is smoother from one line to the next, each time with other random shifts. That changes the given tables of Seebeck coefficients and conductivities by 1% or less, with a coefficient's size taken as at least 86 μV/K and at most 500."]}, "run_times": {"this_property": ["r²SCAN single point, 2 runs (6 atoms): 5 s (81 k-points) and 8 s (243 k-points) on 4 vCPUs (AMD EPYC).", "r²SCAN single point with band energies, 2 runs (6 atoms, 81 k-points): 6 s (bands at 11 k-points) and 11 s (bands at 58 k-points) on 4 vCPUs (AMD EPYC).", "r²SCAN+SOC single point with band energies, 3 runs (6 atoms, 81 k-points): from 9 s (bands at 31 k-points) to 23 s (bands at 125 k-points) on 16 vCPUs (Intel Xeon), summing to 51 s.", "r²SCAN+SOC single point with band energies, 2 runs (6 atoms, 81 k-points, bands at 175 k-points): 82 to 87 s each on 4 vCPUs (Intel Xeon).", "BoltzTraP2, band interpolation and Boltzmann transport, 3 runs (6 atoms, 10 bands): from 12 s (567 irreducible k-points) to 15 s (447 irreducible k-points) on 4 vCPUs (AMD EPYC), summing to 40 s.", "BoltzTraP2, band interpolation and search for valleys (6 atoms, 10 bands, 223 irreducible k-points): 2 s on 4 vCPUs (AMD EPYC).", "Together these used 30 vCPU-minutes."]}}